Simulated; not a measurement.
{"formula": "Ca6Cr2N6H", "space_group": "R-3", "property": "effective masses", "method": {"name": "r²SCAN without spin–orbit coupling or phonons, as the bare bands' conductivity masses, averaged over each edge's carriers at 300 K", "program": "The DFT code and BoltzTraP2 26.3.1", "known_error": "We have no test on magnets or on bands as narrow as its electrons' and holes', whose masses depend strongly on the functional, and whose real carriers often hop as small polarons."}, "notes": ["A carrier's mass is the harmonic mean over directions.", "The distance to the next band is the least at one k-point, among the states within 0.1 eV of the edge.", "The masses are averaged over magnetic domains.", "The moments are held in their order, which a real crystal may have lost at 300 K. Another order, even of nearly the same energy, can halve or double a heavy mass.", "The magnetic cell is 4 times as large as the crystal's primitive cell. That folds the bands, so the next band can be the same one, brought from another wavevector.", "The remaining notes are on the crystal's structure and ground state.", "r²SCAN can choose the wrong magnetic order, or give one to a crystal that really has none."], "caution": "Some of these results are doubtful; see the notes after them.", "structure": {"cell": {"a": 8.964, "c": 9.18}, "sites": [["Ca", "18f", 0.0541, 0.2688, 0.1586], ["Cr", "6c", 0, 0, 0.3762], ["N", "18f", 0.0444, 0.2104, 0.6813], ["H", "3a", 0, 0, 0]], "relaxed_in": "r²SCAN", "starting_structure": "a calculated one from the Materials Project"}, "values": {"electron_mass_mₑ": 3.5, "electron_masses_by_direction_mₑ": {"in the ab plane": 3.5, "along c": 3.5}, "electron_density_of_states_mass_mₑ": 3.5, "effective_density_of_conduction_states_at_300_K_per_cm3": 1.6e+20, "distance_to_the_next_conduction_band_of_its_spin_eV": 0.02, "hole_mass_mₑ": 7.0, "hole_masses_by_direction_mₑ": {"in the ab plane": 5.8, "along c": 11}, "hole_density_of_states_mass_mₑ": 7.4, "effective_density_of_valence_states_at_300_K_per_cm3": 5e+20, "distance_to_the_next_valence_band_of_its_spin_eV": 0.0}, "ground_state": {"method": "r²SCAN", "program": "dft", "energy_above_hull_meV_per_atom": 0, "magnetic_order": "antiferromagnetic", "kind_of_order_is_decided_in_this_method": false}, "notes_on_the_results": {"notes": ["The gap of these bands, 0.20 eV, is well under HSE06's, 1.08, but HSE06 can overstate the gaps of such compounds, so either may be the nearer.", "The real crystal may be a metal, without these band edges.", "The remaining notes are on the crystal's structure and ground state.", "The magnetic order is undecided, since the states that were compared may fill their orbitals differently.", "In its magnetic order, a distortion shifts atoms by up to 0.04 Å, which is averaged out in the structure that is given.", "Calculated moments can open a gap as narrow as this crystal's in one that is really a metal, as r²SCAN's do in TaSe₂, though a real gap may also be wider."]}, "run_times": {"this_property": ["r²SCAN single point with band energies, 7 runs (60 atoms, 256 k-points, spin-polarised): from 6.4 min (bands at 37 k-points) to 13 min (bands at 160 k-points) on 16 vCPUs (AMD EPYC), summing to 66 min.", "BoltzTraP2, band interpolation and Boltzmann transport (60 atoms, 18 bands, 550 irreducible k-points): 5 s on 4 vCPUs (Intel Xeon).", "Together these used 17 vCPU-hours."]}}